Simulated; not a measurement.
{"formula": "KNaGdTaO5", "space_group": "P4/nmm", "property": "orbital make-up of the electronic states", "method": {"name": "r²SCAN, with Löwdin's projections of the states", "program": "our DFT code", "known_error": "In our tests on 61 crystals, our DFT code and VASP agreed within 0.05 eV on a centre and 1 point on a share nine times in ten, but another choice of orbitals often changes a share by 10 to 60% of itself, and typically moves a centre by 0.1 eV, or by 0.3 for an early metal's d and 0.7 for a metal's p."}, "notes": ["Our DFT code projects the states on free atoms' orbitals, made orthogonal by Löwdin's method, and our own script averages over energy, so counts and shares are approximate.", "A shell's centre is the mean energy of the middle 80% of its filled states, over all its element's atoms, and its marks are the means around their 10% and 90% points. Its count includes its share of the bonds, so a formally empty shell has one too.", "What a shell has below the lowest energy that is counted, as in the 2s bands of N, O and F, is left out, so its count can be short.", "r²SCAN puts Gd's filled 4f states about 3 eV too high, and its empty ones too low.", "Energies are from the valence-band top, and states are counted down to −12 eV, or −17 for K 3p. A shell may have gaps between its marks, so its centre is a mean and needn't be a level. Weight in a distant band can pull a mark far out, and the centre too.", "The shares of the highest filled and the lowest empty state are means over any states that are degenerate with them. Those within 0.3 eV can differ, since a flatter band nearby can outweigh that state.", "The rest of the states lies in shells that aren't named, such as most elements' outer s, or in no orbital, as between the atoms. Most metals' empty p shells aren't projected on, so their neighbours' counts and shares take in part of that weight.", "The d shell of Gd is wide enough to take in part of the neighbours' states, so its weight in the filled states can be too high.", "These states are calculated without spin–orbit coupling, which would split Gd 4f and Ta 5d.", "The remaining notes are on the crystal's structure and ground state.", "In a wide-gap oxide of Ti, V, Nb, Ta, Mo or W, the gap in r²SCAN is typically 0 to 15% below the measured edge of absorption, by our tests.", "r²SCAN can choose the wrong magnetic order, or give one to a crystal that really has none."], "caution": "The crystal's structure or ground state is in some doubt; see the notes after the results.", "structure": {"origin_choice": 2, "cell": {"a": 5.666, "c": 8.215}, "sites": [["K", "2a", 0.75, 0.25, 0], ["Na", "2c", 0.25, 0.25, 0.2413], ["Gd", "2b", 0.75, 0.25, 0.5], ["Ta", "2c", 0.25, 0.25, 0.7394], ["O", "2c", 0.25, 0.25, 0.9641], ["O", "8j", 0.018, 0.018, 0.6677]], "relaxed_in": "r²SCAN", "starting_structure": "a calculated one from the Materials Project"}, "values": {"filled_shells": {"K 3p": {"electrons_per_atom": 6.0, "centre_eV": -13.06, "lower_mark_eV": -13.1, "upper_mark_eV": -13.0}, "Gd 5d": {"electrons_per_atom": 1.1, "centre_eV": -3.05, "lower_mark_eV": -4.2, "upper_mark_eV": -1.3}, "Gd 4f": {"electrons_per_atom": 7.1, "centre_eV": -2.73, "lower_mark_eV": -3.1, "upper_mark_eV": -2.1}, "Ta 5d": {"electrons_per_atom": 2.5, "centre_eV": -3.75, "lower_mark_eV": -4.2, "upper_mark_eV": -3.0}, "O 2p": {"electrons_per_atom": 5.0, "centre_eV": -2.4, "lower_mark_eV": -4.0, "upper_mark_eV": -0.9}}, "shares_within_0.3_eV_of_the_valence_band_top_percent": {"O 2p": 88, "Gd 4f": 10, "Gd 5d": 1, "the rest": 1}, "shares_within_0.3_eV_of_the_conduction_band_bottom_percent": {"Gd 5d": 40, "Ta 5d": 17, "O 2p": 13, "Gd 4f": 5, "the rest": 25}, "shares_of_the_highest_filled_state_percent": {"O 2p": 89, "Gd 4f": 10, "the rest": 1}, "shares_of_the_lowest_empty_state_percent": {"Gd 5d": 45, "Ta 5d": 17, "O 2p": 13, "the rest": 24}, "other_spins_edge_below_the_valence_band_top_eV": 0.57, "other_spins_edge_above_the_conduction_band_bottom_eV": 0.18, "top_and_bottom_have_opposite_spins": false}, "ground_state": {"method": "r²SCAN", "program": "our DFT code", "energy_above_hull_meV_per_atom": 0, "magnetic_order": "ferromagnetic", "kind_of_order_is_decided_in_this_method": false}, "notes_on_the_results": {"notes": ["The highest energy at which K 3p holds most of the states is −12.91 eV, and the next band begins 8.15 eV above that.", "The remaining notes are on the crystal's structure and ground state.", "The magnetic order is undecided, since the lowest states are too close to rank with confidence.", "The gap depends on the order: in r²SCAN and on the same k-points, another state, with opposed spins and no net moment, has a gap that is 0.31 eV wider."]}, "run_times": {"this_property": ["Our DFT code, r²SCAN single point with density of states (18 atoms, 75 k-points, 700-point k-mesh for the density of states, spin-polarised): 34 s on 16 vCPUs (AMD EPYC)."]}}